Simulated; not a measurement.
{"formula": "Ca2Zn4InGa3", "space_group": "P-4m2", "property": "plasma frequency and Fermi velocity", "method": {"name": "r²SCAN", "program": "The DFT code and BoltzTraP2 26.3.1", "known_error": "In our tests on 28 metals, its plasma frequencies missed the measured ones by 13% in the median and were mostly too high, most of all in the magnets Fe and FeSn, at 1.7 and 2.6 times the measured."}, "notes": ["BoltzTraP2 interpolated the bands from 4692 irreducible k-points. The sums over the Fermi surface are at 300 K, without spin–orbit coupling. The plasma frequency is Drude's, unscreened. All electrons are taken to have one mean free path λ, which isn't calculated. Correlations that make electrons heavier are left out."], "structure": {"cell": {"a": 4.22, "c": 11.049}, "sites": [["Ca", "2g", 0, 0.5, 0.2373], ["Zn", "1a", 0, 0, 0], ["Zn", "1b", 0.5, 0.5, 0], ["Zn", "2g", 0, 0.5, 0.6491], ["In", "1c", 0.5, 0.5, 0.5], ["Ga", "1d", 0, 0, 0.5], ["Ga", "2g", 0, 0.5, 0.8697]], "relaxed_in": "r²SCAN", "starting_structure": "a calculated one from the Alexandria database"}, "values": {"plasma_frequency_eV": 6.01, "rms_fermi_velocity_1e5_m_per_s": 9.14, "resistivity_times_mean_free_path_1e-16_ohm_m2": 12.9, "lowest_plasma_frequency_eV": 5.47, "highest_plasma_frequency_eV": 6.27, "resistivity_times_mean_free_path_along_best_axis_1e-16_ohm_m2": 11.7, "resistivity_times_mean_free_path_along_worst_axis_1e-16_ohm_m2": 15.9}, "ground_state": {"method": "r²SCAN", "program": "dft", "energy_above_hull_meV_per_atom": 31, "magnetic_order": "none"}, "notes_on_the_results": {"notes": ["The plasma frequency is 6.27 eV in the ab plane and 5.47 along c, with a root mean square of 6.01. On their own k-mesh, these sums have 0.33 states per eV and atom at the Fermi level.", "The resistivity times λ is 11.7 × 10⁻¹⁶ Ω m² in the ab plane and 15.9 along c, with a harmonic mean of 12.9."]}, "run_times": {"this_property": ["r²SCAN single point with band energies (10 atoms, 256 k-points, bands at 50 k-points): 34 s on 4 vCPUs (AMD EPYC).", "r²SCAN single point with band energies, 11 runs (10 atoms, 256 k-points): from 10 s (bands at 105 k-points) to 73 s (bands at 2,346 k-points) on 16 vCPUs (AMD EPYC), summing to 6.3 min.", "BoltzTraP2, band interpolation and Boltzmann transport, 5 runs (10 atoms, 6 bands): from 13 s (270 irreducible k-points) to 39 s (1,734 irreducible k-points) on 4 vCPUs (Intel Xeon), summing to 1.7 min.", "BoltzTraP2, band interpolation and Boltzmann transport (10 atoms, 6 bands, 4,692 irreducible k-points): 89 s on 32 vCPUs (AMD EPYC).", "Together these used 2.6 vCPU-hours."]}}